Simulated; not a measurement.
{"formula": "BaCaPd2In4", "space_group": "Amm2", "property": "relaxed structure and formation energy", "method": {"name": "r²SCAN", "program": "dft", "known_error": "On alloys and other crystals with few anions or none in our tests, it missed measured formation enthalpies by 0.05 eV per atom and volumes by 1.5% on average. Its competing phases and elements may have used any of our builds. Put on one zero, their energies agreed within 0.13 meV per atom in nine of ten, but about one magnetic run in fifty ended in another state."}, "notes": ["A learned potential took the relaxation's first steps, and DFT finished it. No distortion of lower symmetry was looked for, except any that an order of spins or orbitals brings, so the crystal may be unstable against one.", "The hull is built from a list of measured and predicted phases of these elements, in the same method. Most of those were relaxed by a learned potential and then loosely by DFT, which in a few left the potential's cell as it was.", "In our tests the cohesive energies of 22 transition metals missed by 0.4 eV per atom on average, and a compound carries its elements' errors in proportion.", "The states at the Fermi level are averaged over about 0.1 eV.", "A label such as Pd1 counts that element's sites, in the structure's order.", "Our list of phases has no other structure of this formula, so none was compared."], "structure": {"cell": {"a": 7.993, "b": 4.584, "c": 10.797}, "sites": [["Ba", "2a", 0, 0, 0], ["Ca", "2b", 0.5, 0, 0.1194], ["Pd", "2a", 0, 0, 0.278], ["Pd", "2b", 0.5, 0, 0.8427], ["In", "4c", 0.206, 0, 0.711], ["In", "4c", 0.3124, 0, 0.405]], "relaxed_in": "r²SCAN", "before_relaxation": {"source": "a calculated one from the Open Quantum Materials Database", "space_group": "Amm2", "cell": {"a": 8.074, "b": 4.611, "c": 10.764}, "sites": [["Ba", "2a", 0, 0, 0], ["Ca", "2b", 0.5, 0, 0.1286], ["Pd", "2a", 0, 0, 0.2817], ["Pd", "2b", 0.5, 0, 0.8478], ["In", "4c", 0.2064, 0, 0.7108], ["In", "4c", 0.3118, 0, 0.4136]]}}, "values": {"formation_energy_eV_per_atom": -0.674, "energy_above_hull_meV_per_atom": 27, "cohesive_energy_eV_per_atom": 3.41, "band_gap_eV": 0.0, "states_at_fermi_level_per_eV_per_atom": 0.33, "unenhanced_sommerfeld_coefficient_mJ_per_K2_per_mol_of_atoms": 0.78, "density_g_per_cm3": 7.13, "volume_Å3_per_atom": 24.73, "magnetic_order": "none", "dimensions_of_bonding": 3, "is_polar": true, "nearest_neighbours_Å": {"Pd–In": 2.75, "Ca–Pd": 2.99, "Ba–Pd": 3.0}, "neighbours": {"Ba": "3 Pd (1 at 3.00 and 2 at 3.32 Å) and 10 In (2 at 3.53, 4 at 3.54 and 4 at 3.63 Å)", "Ca": "3 Pd (1 at 2.99 and 2 at 3.33 Å) and 10 In (6 at 3.43 and 4 at 3.59 Å)", "Pd1": "6 In (2 at 2.85 and 4 at 2.91 Å) and 3 Ba (1 at 3.00 and 2 at 3.32 Å)", "Pd2": "6 In (2 at 2.75 and 4 at 2.82 Å) and 3 Ca (1 at 2.99 and 2 at 3.33 Å)", "In1": "3 Pd (1 at 2.75 and 2 at 2.91 Å), 4 In (2 at 3.22, 1 at 3.29 and 1 at 3.41 Å), 2 Ca at 3.43 Å and 3 Ba (1 at 3.53 and 2 at 3.63 Å)", "In2": "3 Pd (2 at 2.82 and 1 at 2.85 Å), 4 In (1 at 3.00, 2 at 3.22 and 1 at 3.41 Å), 3 Ca (1 at 3.43 and 2 at 3.59 Å) and 2 Ba at 3.54 Å"}, "lowest_mixture_of_other_formulas": [{"formula": "BaPdIn2", "space_group": "Cmcm", "share_of_atoms": 0.5, "formation_energy_eV_per_atom": -0.685, "structure_is_from": "the Materials Project"}, {"formula": "CaPdIn2", "space_group": "Cmcm", "share_of_atoms": 0.5, "formation_energy_eV_per_atom": -0.715, "structure_is_from": "the Materials Project"}], "energy_above_that_mixture_meV_per_atom": 27}, "notes_on_the_results": {"notes": ["The formation energy is relative to bcc Ba, fcc Ca, fcc Pd (ferromagnetic in r²SCAN, unlike the real metal; the moments lower that metal by about 10 meV per Pd atom) and tetragonal In.", "No moments survive from a start with parallel spins."]}, "run_times": {"relaxation_and_ground_state": ["The learned potential PET-MAD, first guess at the structure, which DFT may not use (8 atoms): 11 s on 4 vCPUs (AMD EPYC).", "r²SCAN single point, 4 runs (8 atoms): from 15 s (75 k-points, spin-polarised) to 36 s (480 k-points) on 4 vCPUs, summing to 95 s.", "r²SCAN relaxation, 2 runs (8 atoms): 19 s (480 k-points, 5 steps) and 22 s (240 k-points, 6 steps) on 16 vCPUs.", "r²SCAN single point with band energies (8 atoms, 240 k-points, bands at 217 k-points): 15 s on 16 vCPUs (AMD EPYC).", "Together these used 22 vCPU-minutes."]}}